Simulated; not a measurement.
{"formula": "SrCa2CdF8", "space_group": "Pmmm", "property": "orbital make-up of the electronic states", "method": {"name": "r²SCAN, with Löwdin's projections of the states", "program": "our DFT code", "known_error": "In our tests on 61 crystals, our DFT code and VASP agreed within 0.05 eV on a centre and 1 point on a share nine times in ten, but another choice of orbitals often changes a share by 10 to 60% of itself, and typically moves a centre by 0.1 eV, or by 0.3 for an early metal's d and 0.7 for a metal's p."}, "notes": ["Our DFT code projects the states on free atoms' orbitals, made orthogonal by Löwdin's method, and our own script averages over energy, so counts and shares are approximate.", "A shell's centre is the mean energy of the middle 80% of its filled states, over all its element's atoms, and its marks are the means around their 10% and 90% points. Its count includes its share of the bonds, so a formally empty shell has one too.", "What a shell has below the lowest energy that is counted, as in the 2s bands of N, O and F, is left out, so its count can be short.", "In our tests against measurement (in arXiv:1505.05245 and arXiv:2007.11150), r²SCAN put the d states of Zn and Cd 1.6 to 3.2 eV too high.", "Energies are from the valence-band top, and states are counted down to −12 eV, or −17 for Cd 4d. A shell may have gaps between its marks, so its centre is a mean and needn't be a level. Weight in a distant band can pull a mark far out, and the centre too.", "The shares of the highest filled and the lowest empty state are means over any states that are degenerate with them. Those within 0.3 eV can differ, since a flatter band nearby can outweigh that state.", "The empty d shells of Sr and Ca are projected on for the shares, and not for the counts.", "The d shells of Sr and Ca are wide enough to take in part of the neighbours' states, so their weight in the filled states can be too high.", "The remaining notes are on the crystal's structure and ground state.", "The gap of a halide in r²SCAN is typically 25 to 35% too narrow, by our tests."], "caution": "Some of these results are doubtful; see the notes after them.", "values": {"filled_shells": {"Cd 4d": {"electrons_per_atom": 10.0, "centre_eV": -4.51, "lower_mark_eV": -4.8, "upper_mark_eV": -2.4}, "F 2p": {"electrons_per_atom": 5.8, "centre_eV": -1.32, "lower_mark_eV": -2.5, "upper_mark_eV": -0.4}}, "shares_within_0.3_eV_of_the_valence_band_top_percent": {"F 2p": 91, "Cd 4d": 8, "the rest": 1}, "shares_within_0.3_eV_of_the_conduction_band_bottom_percent": {"F 2p": 9, "Sr 4d": 1, "the rest": 90}, "shares_of_the_highest_filled_state_percent": {"F 2p": 91, "Cd 4d": 8, "Sr 4d": 1, "the rest": 1}, "shares_of_the_lowest_empty_state_percent": {"F 2p": 6, "Sr 4d": 1, "the rest": 92}}, "structure": {"cell": {"a": 3.911, "b": 5.527, "c": 7.769}, "sites": [["Sr", "1a", 0, 0, 0], ["Ca", "2t", 0.5, 0.5, 0.2571], ["Cd", "1c", 0, 0, 0.5], ["F", "2o", 0.5, 0.265, 0], ["F", "2p", 0.5, 0.2462, 0.5], ["F", "4u", 0, 0.256, 0.2614]], "relaxed_in": "r²SCAN", "starting_structure": "a calculated one from the Alexandria database"}, "ground_state": {"method": "r²SCAN", "program": "our DFT code", "energy_above_hull_meV_per_atom": 13, "magnetic_order": "none"}, "notes_on_the_results": {"notes": ["The rest of the states lies in shells that aren't named, such as most elements' outer s, or in no orbital, as between the atoms. At the conduction-band bottom it is so large that the named shells are a poor description. Most metals' empty p shells aren't projected on, so their neighbours' counts and shares take in part of that weight."]}, "run_times": {"this_property": ["Our DFT code, r²SCAN single point with density of states, 2 runs (12 atoms, 140 k-points, 980-point k-mesh for the density of states): 7 to 24 s each on 16 vCPUs.", "Of these, the runs added for the analysis of the shells (methods run: r²SCAN) used 1.9 vCPU-minutes.", "Of these, the runs added for the analysis of the band edges (methods run: r²SCAN) used 6.4 vCPU-minutes.", "A calculation may also rest on runs that weren't added for it."]}}